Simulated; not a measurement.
{"formula": "Ni2HfGa", "space_group": "Fm-3m", "property": "the formation energy and the cohesive energy", "method": {"name": "the RPA on formation and cohesion, starting from the crystal as relaxed in r²SCAN", "program": "VASP 6.6.1", "as_run": ["VASP calculated the energy by the RPA, with exact exchange, on r²SCAN's orbitals, for the structure that r²SCAN relaxed, and moved no atom."], "by_quantity": ["formation energy, cohesive energy: RPA"], "in_general": "Exact exchange plus correlation in the random-phase approximation (RPA), on r²SCAN's orbitals, for the relaxed crystal, its elements and most free atoms, without vibrations. It takes metals and magnets. In our tests it missed 41 measured formation enthalpies by 0.05 eV per atom on average, and r²SCAN by 0.07. Twelve light insulators' cohesive energies were 0.1 to 0.4 eV per atom below the measurements in Goldzak et al. (2022). VASP gives the exchange and correlation energies. In a second check, our DFT code repeats them for the crystal and most elements, but no free atom. Our own scripts combine and extrapolate runs with several cutoffs, k-meshes, boxes and frozen cores.", "caveats": ["The error is judged from the changes with the k-mesh and from tests against a second program. The cohesive energy's error also has an allowance for the free atoms, which is largest, and partly a guess, for an open d shell. Both errors leave out the RPA's own error.", "The RPA's orbitals, r²SCAN's and not PBEsol's, were chosen here partly because they matched measured energies and volumes slightly better, in tests that may have included this crystal."]}, "notes": ["VASP calculated the energy by the RPA, with exact exchange, on r²SCAN's orbitals, for the structure that r²SCAN relaxed, and moved no atom.", "The exact exchange has a correction for the frozen outer core of Ga, from separate runs with and without those shells in the valence.", "The error is judged from the changes with the k-mesh and from tests against a second program. The cohesive energy's error also has an allowance for the free atoms, which is largest, and partly a guess, for an open d shell. Both errors leave out the RPA's own error. The calculations went as far as 125 k-points for Ni₂HfGa, with reduced cutoffs on the finest mesh."], "structure": {"cell": {"a": 6.024}, "sites": [["Ni", "8c", 0.25, 0.25, 0.25], ["Hf", "4a", 0, 0, 0], ["Ga", "4b", 0.5, 0.5, 0.5]], "relaxed_in": "r²SCAN", "starting_structure": "a measured one from the Crystallography Open Database"}, "values": {"formation_energy_by_the_RPA_in_eV_per_atom": -0.55, "cohesive_energy_by_the_RPA_in_eV_per_atom": 4.95}, "notes_on_the_results": {"notes": ["Formation energy by the RPA: −0.55 ± 0.04 eV per atom, from ferromagnetic fcc Ni (space group Fm-3m), hcp Hf (space group P6_3/mmc) and α-Ga (space group Cmce), whose energies were found beforehand. r²SCAN makes the moments of metallic Ni too large, so the magnetic part of its energy is the RPA's on PBEsol's orbitals, which in VASP changes the metal's energy by only 0.001 eV for each Ni atom. Solid Ni, Hf and Ga are as r²SCAN+rVV10 relaxed them.", "r²SCAN itself gives a formation energy of −0.554 eV per atom.", "Cohesive energy by the RPA: 4.95 ± 0.31 eV per atom, from free atoms, without zero-point motion. For comparison, it gives 4.3 ± 0.6 for ferromagnetic fcc Ni, 6.3 ± 0.3 for hcp Hf and 2.72 for α-Ga, in eV per atom.", "r²SCAN itself gives a cohesive energy of 5.18 eV per atom. On the same structure as the RPA, exact exchange alone gives −0.6 eV per atom, so that without correlation the crystal wouldn't be bound. All of these leave out spin–orbit coupling, which lowers a free atom of Hf, whose shell is open. That alone would make a measured cohesive energy lower."], "on_the_method": {"uncertainty_of_the_calculation": {"formation energy": "0.04 eV per atom", "cohesive energy": "0.31 eV per atom"}}}, "run_times": {"this_calculation": ["Choice of k-meshes: 2 s on 4 vCPUs (AMD EPYC).", "VASP, r²SCAN ground state (4 atoms, 18×18×18 k-mesh): 3.2 min on 16 vCPUs (AMD EPYC).", "VASP, RPA@r²SCAN total energy with its ground state (4 atoms, 3×3×3 k-mesh, 540 eV cutoff, all bands, 360 eV response cutoff): 9.4 min on 32 vCPUs (AMD EPYC).", "VASP, EXX@r²SCAN energy with its ground state, 2 runs (4 atoms, 3×3×3 k-mesh): 23 to 45 s each on 16 vCPUs (AMD EPYC).", "VASP, RPA@r²SCAN total energy at reduced cutoffs with its ground state, 2 runs (4 atoms, 400 eV cutoff, bands to 220 eV, 150 eV response cutoff): 88 s (3×3×3 k-mesh) and 5.0 min (4×4×4 k-mesh) on 16 vCPUs (AMD EPYC).", "VASP, RPA@r²SCAN total energy at reduced cutoffs with its ground state (4 atoms, 5×5×5 k-mesh, 400 eV cutoff, bands to 220 eV, 150 eV response cutoff): 7.0 min on 32 vCPUs (AMD EPYC).", "Together these used 12 vCPU-hours."]}}